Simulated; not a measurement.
{"formula": "Dy3CoAlS7", "space_group": "P6_3", "property": "electric field gradients and quadrupole couplings", "method": {"name": "r²SCAN", "program": "our DFT code", "known_error": "In our tests on 74 crystals, none a known magnet or with a U, 83 quadrupole couplings lay typically 10% from the measured ones, but small ones can be far off, and in four salts with nearly degenerate d orbitals Fe's Mössbauer splittings were mostly 1.6 to 3 times too large."}, "notes": ["The gradients are for atoms at rest. Vzz is the tensor's principal value of largest size. A coupling is the size of eQVzz/h, for the isotope's tabulated quadrupole moment Q (Stone, IAEA, INDC(NDS)-0833, 2021). A site's number counts its element's sites in the structure's order.", "Any hyperfine field from the 4f moments of Dy is left out.", "The remaining notes are on the crystal's structure and ground state.", "Dy is calculated as trivalent, with its 4f electrons held in the core, so their moment and levels are left out. Its PAW file is pslibrary's, regenerated with an added f projector that was set by agreement with VASP.", "r²SCAN can choose the wrong magnetic order, or give one to a crystal that really has none."], "caution": "The crystal's structure or ground state is in some doubt; see the notes after the results.", "values": {"sites": {"Dy": {"Vzz_1e21_V_per_m2": null}, "Co": {"Vzz_1e21_V_per_m2": -9.89, "asymmetry": 0.3, "isotope": "59Co", "quadrupole_coupling_size_MHz": 100, "highest_NQR_line_MHz": 21.3}, "Al": {"Vzz_1e21_V_per_m2": -0.21, "asymmetry": 0.1, "Vzz_axis": "towards a neighbouring S", "isotope": "27Al", "quadrupole_coupling_size_MHz": 0.761, "highest_NQR_line_MHz": 0.228}, "S1": {"Vzz_1e21_V_per_m2": 4.54, "asymmetry": 0.02, "isotope": "33S", "quadrupole_coupling_size_MHz": 7.61, "highest_NQR_line_MHz": 3.81}, "S2": {"Vzz_1e21_V_per_m2": 2.1, "asymmetry": 0.38, "isotope": "33S", "quadrupole_coupling_size_MHz": 3.52, "highest_NQR_line_MHz": 1.8}, "S3": {"Vzz_1e21_V_per_m2": -3.66, "asymmetry": 0.36, "isotope": "33S", "quadrupole_coupling_size_MHz": 6.15, "highest_NQR_line_MHz": 3.14}}}, "structure": {"cell": {"a": 9.568, "c": 6.14}, "sites": [["Dy", "6c", 0.1558, 0.3776, 0], ["Co", "2a", 0, 0, 0.3279], ["Al", "2b", "1/3", "2/3", 0.4256], ["S", "2b", "1/3", "2/3", 0.7885], ["S", "6c", 0.0902, 0.5683, 0.2709], ["S", "6c", 0.1026, 0.2358, 0.5924]], "relaxed_in": "r²SCAN", "starting_structure": "a calculated one from the Materials Project"}, "ground_state": {"method": "r²SCAN", "program": "our DFT code", "energy_above_hull_meV_per_atom": 27, "magnetic_order_without_4f_moments": "antiferromagnetic", "kind_of_order_is_decided_in_this_method": false}, "notes_on_the_results": {"notes": ["In 10²¹ V/m², Vzz comes out as −11.9 (asymmetry 0.17) at Dy. That isn't given as a value, since the 4f electrons are frozen as a round shell, which leaves out their own gradient.", "Among the atoms of Al, Vzz lies along 2 different directions.", "By Löwdin's projections, Al's p orbital along the axis of Vzz holds 0.57 electrons, and the two across it 0.54 each on average. These counts move charge from anions to cations, so they compare only between sites with like neighbours, and to about 0.03 electron. In our tests an imbalance of under 0.2 electron followed the gradient poorly.", "The gradients are those of the magnetic state, whose order, uneven filling of the orbitals or slight distortion can give a site a gradient or an asymmetry that the structure's symmetry forbids. Where it makes a site's atoms differ, the largest is given. Vzz runs from −3.66 to +2.45 at S3. An NQR line leaves out the hyperfine field of that order, which would split it.", "The remaining notes are on the crystal's structure and ground state.", "In its magnetic order, a distortion shifts atoms by up to 0.02 Å, which is averaged out in the structure that is given.", "Without a U, the gap in r²SCAN of a compound with moments on an open d shell can be several times too narrow."]}, "run_times": {"this_property": ["Our DFT code, r²SCAN single point with electric field gradients (48 atoms, 40 k-points, spin-polarised): 5.2 min on 32 vCPUs (AMD EPYC).", "Our DFT code, r²SCAN single point (48 atoms, 40 k-points, spin-polarised): 6.0 min on 16 vCPUs (AMD EPYC).", "Together these used 4.4 vCPU-hours."]}}